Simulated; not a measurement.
{"formula": "TiRuPtGa", "space_group": "I-4m2", "property": "electric field gradients and quadrupole couplings", "method": {"name": "r²SCAN", "program": "dft", "known_error": "These runs use's own PAW data, which differ from the ground state's."}, "notes": ["The gradients are for atoms at rest. Vzz is the tensor's principal value of largest size. A coupling is the size of eQVzz/h, for the isotope's tabulated quadrupole moment Q (Stone, IAEA, INDC(NDS)-0833, 2021).", "Spin–orbit coupling is left out, which can move the gradients at and beside Pt. In our tests it moved some heavy elements' by next to nothing, and Bi's in Bi₂Se₃ by over half.", "We haven't compared a gradient at Pt with measurement, so the known error doesn't cover it."], "caution": "Some of these results are doubtful; see the notes after them.", "structure": {"cell": {"a": 4.097, "c": 6.865}, "sites": [["Ti", "2a", 0, 0, 0], ["Ru", "2c", 0, 0.5, 0.25], ["Pt", "2d", 0, 0.5, 0.75], ["Ga", "2b", 0, 0, 0.5]], "relaxed_in": "r²SCAN", "starting_structure": "a calculated one from the Alexandria database"}, "values": {"sites": {"Ti": {"Vzz_1e21_V_per_m2": -0.91, "asymmetry": 0.0, "isotope": "49Ti", "quadrupole_coupling_size_MHz": 5.41, "highest_NQR_line_MHz": 1.16}, "Ru": {"Vzz_1e21_V_per_m2": 4.41, "asymmetry": 0.0, "isotope": "101Ru", "quadrupole_coupling_size_MHz": 49.1, "highest_NQR_line_MHz": 14.7}, "Pt": {"Vzz_1e21_V_per_m2": 14.0, "asymmetry": 0.0, "Vzz_axis": "along c"}, "Ga": {"Vzz_1e21_V_per_m2": 0.45, "asymmetry": 0.0, "isotope": "69Ga", "quadrupole_coupling_size_MHz": 1.85, "highest_NQR_line_MHz": 0.927}}}, "ground_state": {"method": "r²SCAN", "program": "dft", "energy_above_hull_meV_per_atom": 0, "magnetic_order": "none"}, "notes_on_the_results": {"notes": ["By Löwdin's projections in the DFT code, Pt's d orbitals hold 8.89 electrons, and dxy + dx²−y² − (dxz + dyz)/2 − dz² is −0.06, with z along the axis of Vzz. These counts move charge from anions to cations, so they compare only between sites with like neighbours, and to about 0.03 electron. A positive imbalance makes Vzz more positive, but uneven p orbitals, which aren't counted, often outweigh it.", "The gradient at Pt is what is left of large parts that cancel.", "At Ti, Ru and Ga, a coarser mesh of k-points may change the gradient by up to a quarter, or by 0.04 × 10²¹ V/m² where it is small."]}, "run_times": {"this_property": ["r²SCAN single point with electric field gradients (4 atoms, 18,000 k-points): 55 s on 4 vCPUs (Intel Xeon).", "r²SCAN single point with electric field gradients on a coarser k-mesh as a check (4 atoms, 6,912 k-points): 34 s on 4 vCPUs (Intel Xeon).", "r²SCAN single point (4 atoms, 3,888 k-points): 36 s on 4 vCPUs (AMD EPYC).", "Together these used 8.3 vCPU-minutes."]}}